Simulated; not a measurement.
{"formula": "Sc3PtGa3Ge2", "space_group": "P-62m", "property": "electric field gradients and quadrupole couplings", "method": {"name": "r²SCAN", "program": "our DFT code", "known_error": "In our tests on 74 crystals, 83 quadrupole couplings of various elements lay typically 10% from the measured ones, and within 25% four times in five, though small ones can be far off."}, "notes": ["The gradients are for atoms at rest. Vzz is the tensor's principal value of largest size. A coupling is the size of eQVzz/h, for the isotope's tabulated quadrupole moment Q (Stone, IAEA, INDC(NDS)-0833, 2021). The gradients are calculated with harder PAW data than usual, which can change the gradients at elements other than Pt by about a tenth.", "Spin–orbit coupling is left out, which can move the gradients at and beside Pt. In our tests it moved some heavy elements' by next to nothing, and Bi's in Bi₂Se₃ by over half.", "The gradient at Pt is what is left of large parts that cancel. In our repeats of gradients over 0.3 × 10²¹ V/m² that passed our other checks, our DFT code's and VASP's sizes differed by over a quarter at 3 of 36 sites of Pd and 12 of 55 of Pt."], "caution": "Some of these results are doubtful; see the notes after them.", "structure": {"cell": {"a": 6.694, "c": 4.045}, "sites": [["Sc", "3f", 0.4154, 0, 0], ["Pt", "1a", 0, 0, 0], ["Ga", "3g", 0.7568, 0, 0.5], ["Ge", "2d", "1/3", "2/3", 0.5]], "relaxed_in": "r²SCAN", "starting_structure": "a calculated one from the Alexandria database"}, "values": {"sites": {"Sc": {"Vzz_1e21_V_per_m2": 0.56, "asymmetry": 0.75, "isotope": "45Sc", "quadrupole_coupling_size_MHz": 2.96, "highest_NQR_line_MHz": 0.597}, "Ga": {"Vzz_1e21_V_per_m2": -6.17, "asymmetry": 0.29, "isotope": "69Ga", "quadrupole_coupling_size_MHz": 25.5, "highest_NQR_line_MHz": 12.9}, "Ge": {"Vzz_1e21_V_per_m2": -9.86, "asymmetry": 0.0, "isotope": "73Ge", "quadrupole_coupling_size_MHz": 46.7, "highest_NQR_line_MHz": 7.79}}}, "ground_state": {"method": "r²SCAN", "program": "our DFT code", "energy_above_hull_meV_per_atom": 0, "magnetic_order": "none"}, "notes_on_the_results": {"notes": ["At Pt, a coarser mesh of k-points changes the gradient by 14%.", "By Löwdin's projections, Pt's d orbitals hold 8.93 electrons, and dxy + dx²−y² − (dxz + dyz)/2 − dz² is +0.09, with z along the axis of Vzz. These counts move charge from anions to cations, so they compare only between sites with like neighbours, and to about 0.03 electron. A positive imbalance makes Vzz more positive, but uneven p orbitals, which aren't counted, often outweigh it.", "At Sc, Ga and Ge, a coarser mesh of k-points may change the gradient by up to a quarter, or by 0.04 × 10²¹ V/m² where it is small."]}, "run_times": {"this_property": ["Our DFT code, r²SCAN single point with electric field gradients (9 atoms, 2,880 k-points, 800 eV cutoff): 72 s on 16 vCPUs (AMD EPYC).", "Our DFT code, r²SCAN single point with electric field gradients (9 atoms, 1,600 k-points, 800 eV cutoff): 2.1 min on 4 vCPUs (AMD EPYC).", "Our DFT code, r²SCAN single point (9 atoms, 768 k-points): 39 s on 4 vCPUs (AMD EPYC).", "Together these used 30 vCPU-minutes."]}}